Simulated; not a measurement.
{"formula": "YGaTe3", "space_group": "Ama2", "property": "band gap under pressure", "method": {"name": "r²SCAN+rVV10, from cells of slightly less and more volume with the shape and atoms relaxed, at 0 K", "program": "dft", "known_error": "In our tests of r²SCAN on nine mostly stiff crystals without moments, the gap's dE/d ln V was on average 1.0 eV from the measured one and its dE/dP 7 meV per GPa, though a soft crystal's error per GPa can be many times that."}, "notes": ["Its molecules, chains or layers are only weakly bound to one another, so the modulus, and any slope per GPa, is rough.", "The slopes leave out spin–orbit coupling, which can change them.", "The remaining notes are on the crystal's structure and ground state.", "Without spin–orbit coupling, a narrow gap in r²SCAN+rVV10 of a compound of Sb, Te, Hg or Tl can be too wide as well as too narrow.", "With spin–orbit coupling a gap in r²SCAN+rVV10 is usually too narrow, so it needn't be nearer the real one than the gap without."], "caution": "Some of these results are doubtful; see the notes after them.", "structure": {"cell": {"a": 4.266, "b": 23.641, "c": 7.068}, "sites": [["Y", "4b", 0.25, 0.168, 0], ["Ga", "4b", 0.25, 0.3784, 0.0747], ["Te", "4b", 0.25, 0.0687, 0.7189], ["Te", "4b", 0.25, 0.2769, 0.2401], ["Te", "4b", 0.25, 0.3959, 0.7139]], "relaxed_in": "r²SCAN+rVV10", "starting_structure": "a guess, made by putting other elements into a known structure and scaling its cell"}, "values": {"gap_slope_with_pressure_meV_per_GPa": -102, "gap_slope_with_log_volume_eV": 1.68, "least_direct_gap_slope_with_log_volume_eV": 0.3, "hydrostatic_bulk_modulus_GPa": 16.6}, "ground_state": {"method": "r²SCAN+rVV10", "program": "dft", "energy_above_hull_meV_per_atom": 55, "band_gap_eV": 0.66, "band_gap_with_spin_orbit_eV": 0.48, "magnetic_order": "none"}, "notes_on_the_results": {"notes": ["With 2% less and more volume (steps of 0.02 in ln V), and the shape and atoms relaxed, the pressure changes by +0.36 and −0.30 GPa, which is a bulk modulus of 16.6 GPa. Each 1% of volume changes a by 0.09%, b by 0.69% and c by 0.21%.", "The r²SCAN+rVV10 gap changes by −35 meV when squeezed and by +32 meV when stretched, so dE/d ln V is 1.68 eV and dE/dP is −101.7 meV per GPa.", "The least direct gap changes by −6 meV when squeezed and by +7 meV when stretched, so its dE/d ln V is 0.30 eV and its dE/dP is −18.2 meV per GPa.", "In this method a strain lowers the structure's energy, so it is mechanically unstable, and these results are for it with its symmetry kept.", "A slope of under 1 eV in the volume is within the method's error, so even its sign is unsure."]}, "run_times": {"this_property": ["r²SCAN+rVV10 relaxation in a fixed cell, 6 runs (10 atoms, 112 k-points): from 14 s (1 step) to 29 s (6 steps) on 16 vCPUs (AMD EPYC), summing to 2.3 min.", "r²SCAN+rVV10 single point with band energies, 3 runs (10 atoms, bands at 30 k-points): from 9 s (80 k-points) to 10 s (60 k-points) on 16 vCPUs (AMD EPYC), summing to 29 s.", "Together these used 45 vCPU-minutes."]}}